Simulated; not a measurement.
{"formula": "TlTaS3", "space_group": "Pnma", "property": "an insulator's optical gap, which is its quasiparticle gap less the exciton's binding", "method": {"name": "G₀W₀ with the Wannier–Mott model, starting from the crystal as relaxed in r²SCAN", "program": "dft", "as_run": ["Optical gap by G₀W₀, with the Wannier–Mott model in place of the Bethe–Salpeter equation, in the DFT code, from r²SCAN's states on its structure from r²SCAN. Spin–orbit coupling, phonons and the ions' screening are left out."], "by_quantity": ["optical gap: G₀W₀ and the Wannier–Mott model, for the lowest exciton, which may be dark or indirect; with the binding by the Wannier–Mott model"], "in_general": "The lowest singlet exciton's binding energy is taken off G₀W₀'s gap from r²SCAN, which copper can make 1 eV too low. Spin–orbit coupling, phonons and the ions' screening are left out. The result missed 45 measured optical gaps above 3 eV by 0.4 eV on average, against HSE06's 0.8. It was 0.3 eV too high in d⁰ and f⁰ oxides under 5 eV, probably partly because our basis is incomplete, and averaged 0.3 too low above 5 eV. The DFT code calculates the quasiparticle levels and solves the equation. Our own scripts extrapolate both in k-points and basis, subtract the binding from the gap, and use the Wannier–Mott formula for an exciton that is too wide.", "caveats": ["No parameter was fitted to measurement, but r²SCAN is G₀W₀'s usual start here because it came nearest to measured gaps in tests, which may have included this crystal."]}, "notes": ["Optical gap by G₀W₀, with the Wannier–Mott model in place of the Bethe–Salpeter equation, in the DFT code, from r²SCAN's states on its structure from r²SCAN. Spin–orbit coupling, phonons and the ions' screening are left out."], "caution": "Some of these results are doubtful; see the notes after them.", "values": {"optical_gap_by_G₀W₀_and_the_Wannier–Mott_model_in_eV": "1.24 (with the binding by the Wannier–Mott model)", "energy_of_the_lowest_direct_exciton_by_G₀W₀_and_the_Wannier–Mott_model_in_eV": 1.26, "excess_of_the_least_direct_gap_over_the_band_gap_by_G₀W₀_before_the_exciton_in_eV": 0.02, "binding_energy_of_the_exciton_that_the_optical_gap_counts_in_eV": "0.07 (by the Wannier–Mott model)", "band_gap_by_G₀W₀_before_the_exciton_in_eV": 1.31, "is_found_to_have_a_dark_or_weak_lowest_exciton_with_no_bright_line_within_0.4_eV_(counted_as_no_if_its_brightness_isn't_calculated)": false}, "structure": {"cell": {"a": 9.34, "b": 3.519, "c": 14.456}, "sites": [["Tl", "4c", 0.0253, 0.25, 0.1726], ["Ta", "4c", 0.3389, 0.25, 0.9305], ["S", "4c", 0.2461, 0.25, 0.7875], ["S", "4c", 0.3082, 0.25, 0.5], ["S", "4c", 0.479, 0.25, 0.0982]], "relaxed_in": "r²SCAN", "starting_structure": "a measured one from the Crystallography Open Database"}, "notes_on_the_results": {"notes": ["Band gap by G₀W₀: 1.31 eV, indirect, from Γ to a point near k = (0.27, 0, 0). At their nearest, the two edges' k-points lie 0.18 Å⁻¹ apart. The least direct gap is 1.33 eV, at a point near k = (0.17, 0, 0). Here k is in the reciprocal axes of the conventional cell.", "The exciton is too wide for the equation's k-meshes, so its binding there isn't settled. The Wannier–Mott model stands in, with r²SCAN's masses and an electronic permittivity of 9.33 by perturbation theory. It gives a binding energy of 0.07 eV. The exciton's brightness isn't calculated.", "Optical gap: 1.24 eV, with a numerical error of about 0.07 eV. The binding energy is taken off the band gap, which lies a little under the least direct one.", "Spin–orbit coupling changes r²SCAN's gap by under 0.02 eV, which isn't included."], "on_the_method": {"caveats": ["The exciton is too wide for the equation's k-meshes, so its binding there isn't settled. The Wannier–Mott model stands in, with r²SCAN's masses and an electronic permittivity of 9.33 by perturbation theory. It gives a binding energy of 0.07 eV."], "uncertainty_of_the_calculation": {"optical gap": "0.07 eV"}}}, "run_times": {"this_calculation": ["G₀W₀@r²SCAN quasiparticle energies with their ground state, 3 runs (20 atoms): from 54 s (12 k-points, 1,167 bands, 100 eV screening cutoff) to 74 s (3 k-points, 2,419 bands, 165 eV screening cutoff) on 16 vCPUs, summing to 3.2 min.", "G₀W₀@r²SCAN quasiparticle energies with their ground state, 2 runs (20 atoms, 3 k-points): 30 s (1,167 bands, 100 eV screening cutoff) and 48 s (1,293 bands, 105 eV screening cutoff) on 4 vCPUs (AMD EPYC).", "G₀W₀@r²SCAN quasiparticle energies with their ground state (20 atoms, 3 k-points, 4,655 bands, 260 eV screening cutoff): 91 s on 60 vCPUs (AMD EPYC).", "r²SCAN single point with band energies, 3 runs (20 atoms): from 10 s (60 k-points, bands at 3 k-points) to 15 s (84 k-points, bands at 1 k-point) on 4 vCPUs (AMD EPYC), summing to 37 s.", "r²SCAN single point with band energies, 2 runs (20 atoms, 84 k-points): 6 s (bands at 14 k-points) and 10 s (bands at 53 k-points) on 16 vCPUs (AMD EPYC).", "r²SCAN DFPT permittivity and Born charges with their ground state (20 atoms, 192 k-points, 864-point k-mesh for the field's response in a reduced basis): 8.8 min on 16 vCPUs (AMD EPYC).", "BSE@r²SCAN singlet and triplet excitons with their ground state and RPA screening, 4 runs (20 atoms, 12 valence and 4 conduction bands, 382 empty bands in the screening, 50 eV screening cutoff): from 1.9 min (24 k-points) to 16 min (72 k-points) on 16 vCPUs, summing to 26 min.", "r²SCAN+SOC single point with band energies (20 atoms, 32 k-points, with a search for the band edges over many further k-points): 55 s on 16 vCPUs (AMD EPYC).", "Together these used 12 vCPU-hours."]}}